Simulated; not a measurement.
{"formula": "BaAgSF", "space_group": "P4/nmm", "property": "point defect", "of": {"defect": "Ag on Ba's site"}, "method": {"name": "HSE06 supercell at one k-point, with the atoms held where r²SCAN left them after a search in PBEsol, and corrected for its size", "program": "VASP 6.6.1, with our DFT code for the band gap and the permittivities, and pydefect 0.10.1 for the correction"}, "notes": ["Charges from +1 to −3 were calculated, in a supercell of 48 atoms whose images lie 9.5 Å apart. There, at one mean-value k-point, away from Γ, VASP relaxed 14 defect structures with PBEsol, and then, with r²SCAN, the best at each charge that the defect held. A relaxation stops, often at its first step in the second functional, once it is predicted to gain under 4 meV more in the first or 8 meV in the second, and that gain is counted. One that runs out of steps may have up to 50 meV left. The size correction (after Kumagai and Oba) uses a static permittivity of 12.3 to 17.7 by axis.", "Where Ag has a partly filled d or f shell, its levels are less sure, since its structures and spins come from semilocal functionals, and a hybrid too can misplace such a shell.", "Only the nearest neighbours are listed, so longer bonds may be left out.", "The remaining notes are on the crystal's structure and ground state.", "r²SCAN puts Cu's and Ag's filled d levels too high, so such a compound's gap is typically 0.6 to 1.1 eV too narrow, and can close."], "caution": "Some of these results are doubtful; see the notes after them.", "structure": {"origin_choice": 2, "cell": {"a": 4.245, "c": 9.37}, "sites": [["Ag", "2a", 0.75, 0.25, 0], ["Ba", "2c", 0.25, 0.25, 0.3339], ["S", "2c", 0.25, 0.25, 0.8239], ["F", "2b", 0.75, 0.25, 0.5]], "relaxed_in": "r²SCAN", "starting_structure": "a calculated one from the Materials Project"}, "values": {"host_band_gap_eV": 2.52, "stable_charges": [0, -1], "transition_levels": [{"charges": "0/-1", "above_valence_band_eV": 0.07, "below_conduction_band_eV": 2.45, "kind": "shallow acceptor"}]}, "ground_state": {"method": "r²SCAN", "program": "our DFT code", "energy_above_hull_meV_per_atom": 0, "magnetic_order": "none"}, "notes_on_the_results": {"notes": ["VASP then ran HSE06 on three of the defect's structures and on the perfect cell, with the atoms held. Those are the states that were stable in r²SCAN or might become so, with any other spin that lay lowest in PBEsol but that neither of the two could hold, and the hybrid hasn't tested any other charge. The valence-band top is the perfect cell's highest level, moved by r²SCAN's step from its k-point to the true top, and the gap of 2.5 eV is HSE06's by our DFT code.", "As the Fermi level rises through the gap, the defect's charge goes from 0 to −1. (0/−1) is shallow: no deeper state of its hole was found, and a hydrogen-like model with a calculated band mass of 1.3 free-electron masses binds it by roughly 0.074 eV. No positive state was found to be stable in the gap.", "Counting from the valence-band top, the study from r²SCAN's energies, in the same gap, has (0/−1) shallow, about 0.074 eV from the valence-band top by a hydrogen-like model.", "At a charge of −1, it has 4 S at 2.72 to 3.41 Å, 4 Ag at 2.88 to 3.05 Å and 1 F at 3.19 Å, where Ba had 4 F at 2.63 Å and 4 S at 3.35 Å (of which 3 F are now 3.50 to 3.79 Å away), and lies 1.1 Å off the site.", "In HSE06 some of the charge is in a band at a charge of 0, so that state is left out.", "These further numbers aren't settled. A state at a charge of 0 isn't counted, since some of the charge is in a band. If it is counted, then by HSE06's own states, at 0, −1 and −2, (0/−1) lies 0.10 eV above the valence-band top. The energy of so spread a hole depends on the cell. At its one k-point, the perfect crystal's highest filled level lies 0.15 eV below the valence-band top, and the hole gains up to 0.13 eV by exchange with itself.", "A shallow level's depth isn't the hybrid's own, since the model takes its mass and permittivity from the study in r²SCAN. HSE06 often makes so wide a gap too narrow, by a few tenths of an eV or, in the widest, by over 2 eV, so levels may lie further from one edge or both than is given, and one just inside the true gap may be missed."], "on_the_method": {"known_error": "This sort of defect wasn't checked systematically, but donors' levels deeper than 0.1 eV were 0.3 eV from measured ones on average, and anion vacancies' 0.5 eV."}}, "run_times": {"this_property": ["Our DFT code, r²SCAN single point (8 atoms, 64 k-points): 4 s on 4 vCPUs (Intel Xeon 6975P-C).", "Our DFT code, HSE06 single point (8 atoms, 64 k-points): 10 s on 16 vCPUs (AMD EPYC).", "Our DFT code, r²SCAN single point with band energies (8 atoms, 147 k-points, bands at 4 k-points): 12 s on 4 vCPUs (Intel Xeon Platinum 8259CL).", "Our DFT code, r²SCAN DFPT Γ-point phonons, permittivity and Born charges with their ground state (8 atoms, 100 k-points, further k-points of its own for the field's response): 27 s on 16 vCPUs (AMD EPYC).", "pydefect, finite-size charge corrections, 17 runs: 2 to 4 s each on 4 vCPUs, summing to 39 s.", "Its runs, timed or not, include those on the perfect crystal, and the semilocal search for the defect's structures."]}}